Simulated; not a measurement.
{"formula": "HfTi3Mn4", "space_group": "P4/mmm", "property": "relaxed structure and formation energy", "method": {"name": "r²SCAN", "program": "dft", "known_error": "On magnetic metals in our tests, it missed measured formation enthalpies by 0.08 eV per atom and volumes by 2% on average. Its competing phases and elements may have used any of our builds. Put on one zero, their energies agreed within 0.13 meV per atom in nine of ten, but about one magnetic run in fifty ended in another state."}, "notes": ["A learned potential took the relaxation's first steps, and DFT finished it. No distortion of lower symmetry was looked for, except any that an order of spins or orbitals brings, so the crystal may be unstable against one.", "The values with spin–orbit coupling rest on a further run, with no atom moved and the spins started along c. All the others leave it out.", "The hull is built from a list of measured and predicted phases of these elements, in the same method. Most of those were relaxed by a learned potential and then loosely by DFT, which in a few left the potential's cell as it was.", "In our tests the cohesive energies of 22 transition metals missed by 0.4 eV per atom on average, and a compound carries its elements' errors in proportion.", "The states at the Fermi level are averaged over about 0.1 eV.", "A label such as Ti1 counts that element's sites, in the structure's order.", "The formation energy is relative to hcp Hf, ω-Ti (lower in r²SCAN than its usual form) and antiferromagnetic δ-Mn (lower in r²SCAN than its usual form).", "Our list of phases has no other structure of this formula, so none was compared.", "r²SCAN can give a metal moments that are too large, or that the real one lacks, and can choose the wrong order."], "values": {"formation_energy_eV_per_atom": -0.079, "energy_above_hull_meV_per_atom": 55, "cohesive_energy_eV_per_atom": 4.24, "band_gap_eV": 0.0, "states_at_fermi_level_per_eV_per_atom": 1.22, "unenhanced_sommerfeld_coefficient_mJ_per_K2_per_mol_of_atoms": 2.89, "density_g_per_cm3": 7.23, "volume_Å3_per_atom": 15.55, "magnetic_order": "ferrimagnetic", "kind_of_order_is_decided_in_this_method": true, "net_moment_μB_per_formula_unit": 6.46, "formation_energy_with_spin_orbit_eV_per_atom": -0.083, "band_gap_with_spin_orbit_eV": 0.0, "states_at_fermi_level_with_spin_orbit_per_eV_per_atom": 1.15, "dimensions_of_bonding": 3, "is_polar": false, "nearest_neighbours_Å": {"Ti–Mn": 2.66, "Hf–Mn": 2.79}, "neighbours": {"Hf": "8 Mn at 2.79 Å and 6 Ti (4 at 3.13 and 2 at 3.17 Å)", "Ti1": "8 Mn at 2.66 Å, 4 Ti at 3.13 Å and 2 Hf at 3.17 Å", "Ti2": "8 Mn at 2.79 Å, 4 Hf at 3.13 Å and 2 Ti at 3.17 Å", "Ti3": "8 Mn at 2.66 Å and 6 Ti (4 at 3.13 and 2 at 3.17 Å)", "Mn": "6 Ti (4 at 2.66 and 2 at 2.79 Å), 2 Hf at 2.79 Å and 5 Mn (1 at 2.96 and 4 at 3.13 Å)"}, "lowest_mixture_of_other_formulas": [{"formula": "TiMn", "space_group": "Pm-3m", "share_of_atoms": 0.5, "formation_energy_eV_per_atom": -0.124, "structure_is_by_analogy": true}, {"formula": "HfMn2", "space_group": "P6_3/mmc", "share_of_atoms": 0.375, "formation_energy_eV_per_atom": -0.192, "structure_is_from": "the Materials Project"}, {"formula": "Ti", "share_of_atoms": 0.125}], "energy_above_that_mixture_meV_per_atom": 55}, "structure": {"cell": {"a": 4.428, "c": 6.345}, "sites": [["Hf", "1a", 0, 0, 0], ["Ti", "1b", 0, 0, 0.5], ["Ti", "1c", 0.5, 0.5, 0], ["Ti", "1d", 0.5, 0.5, 0.5], ["Mn", "4i", 0, 0.5, 0.2671]], "relaxed_in": "r²SCAN", "before_relaxation": {"source": "a calculated one from the Alexandria database", "space_group": "P4/mmm", "cell": {"a": 4.291, "c": 6.096}, "sites": [["Hf", "1a", 0, 0, 0], ["Ti", "1b", 0, 0, 0.5], ["Ti", "1c", 0.5, 0.5, 0], ["Ti", "1d", 0.5, 0.5, 0.5], ["Mn", "4i", 0, 0.5, 0.2588]]}}, "run_times": {"relaxation_and_ground_state": ["The learned potential PET-OMat, first guess at the structure, which DFT may not use (8 atoms): 8 s on 4 vCPUs (AMD EPYC).", "r²SCAN single point, 2 runs (8 atoms, spin-polarised): 31 s (96 k-points) and 61 s (384 k-points, light settings) on 4 vCPUs (Intel Xeon).", "r²SCAN relaxation, 5 runs: from 6 s (8 atoms, 768 k-points, 4 steps) to 1.9 min (16 atoms, 200 k-points, spin-polarised, 7 steps) on 16 vCPUs, summing to 4.0 min.", "r²SCAN relaxation (8 atoms, 294 k-points, 6 steps): 10 s on 4 vCPUs (AMD EPYC).", "r²SCAN single point, 34 runs (8 atoms): from 10 s to 99 s (both of those: 384 k-points, spin-polarised, light settings) on 4 vCPUs, summing to 18 min.", "r²SCAN single point, 8 runs (16 atoms, spin-polarised): from 9 s (192 k-points, light settings) to 38 s (432 k-points) on 16 vCPUs (AMD EPYC), summing to 2.7 min.", "r²SCAN single point with band energies (8 atoms, 720 k-points, bands at 186 k-points, spin-polarised): 12 s on 16 vCPUs (AMD EPYC).", "r²SCAN single point with density of states (8 atoms, 245 k-points, 1,960-point k-mesh for the density of states, spin-polarised): 13 s on 16 vCPUs (AMD EPYC).", "r²SCAN+SOC single point with density of states (8 atoms, 245 k-points, 1,960-point k-mesh for the density of states): 26 s on 16 vCPUs (AMD EPYC).", "Together these used 3.3 vCPU-hours."]}}